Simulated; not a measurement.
{"formula": "CsB3O5", "space_group": "P2_12_12_1", "property": "relaxed structure and ground state", "method": {"name": "MS2", "program": "VASP 6.6.1", "in_general": "The crystal is relaxed with density functional theory in VASP, a plane-wave PAW code, using MS2, a meta-GGA functional, with spin. DFT starts from a learned potential's guess (PET-MAD or PET-OMat) where that lies near the starting structure, and from the starting structure too where the guess goes far. A few collinear magnetic orders are tried wherever a moment survives, and the relaxation keeps the starting symmetry unless such an order lowers it. All this is at 0 K, for perfectly ordered crystals, without zero-point energy, spin–orbit coupling, a Hubbard U or long-range dispersion forces. VASP gives the energies, forces and stresses, and our own optimiser moves the atoms and the cell, with the stress corrected for the finite cutoff. In our tests, runs on one structure settled in states up to 0.17 eV per atom apart, and volumes were up to 8% too small."}, "structure": {"cell": {"a": 6.044, "b": 8.463, "c": 9.678}, "sites": [["Cs", "4a", 0.0044, 0.2386, 0.1347], ["B", "4a", 0.0309, 0.9252, 0.8023], ["B", "4a", 0.0648, 0.147, 0.6424], ["B", "4a", 0.2427, 0.6278, 0.0328], ["O", "4a", 0.0495, 0.7689, 0.7757], ["O", "4a", 0.0966, 0.5611, 0.9441], ["O", "4a", 0.1249, 0.4809, 0.6038], ["O", "4a", 0.1652, 0.0292, 0.7342], ["O", "4a", 0.2431, 0.2152, 0.5583]], "relaxed_in": "MS2", "starting_structure": "a measured one from the Crystallography Open Database", "before_relaxation": {"space_group": "P2_12_12_1", "cell": {"a": 6.213, "b": 8.521, "c": 9.17}, "sites": [["Cs", "4a", 0.0196, 0.2412, 0.1293], ["B", "4a", 0.0288, 0.9247, 0.8051], ["B", "4a", 0.0755, 0.149, 0.6477], ["B", "4a", 0.2342, 0.629, 0.0306], ["O", "4a", 0.0376, 0.772, 0.7672], ["O", "4a", 0.0857, 0.5656, 0.9435], ["O", "4a", 0.127, 0.4786, 0.5974], ["O", "4a", 0.1679, 0.0306, 0.7449], ["O", "4a", 0.248, 0.2147, 0.5589]]}}, "values": {"volume_Å3_per_atom": 13.75, "density_g_per_cm3": 3.29, "formation_energy_eV_per_atom": -2.47, "band_gap_eV": 5.91, "least_direct_gap_eV": 5.95, "magnetic_order": "none"}, "measured": ["Measured at an unlisted temperature: a = 6.213 Å, b = 8.521 Å and c = 9.170 Å (Krogh-Moe, Acta Crystallographica B, 1974; COD 2105428). The relaxed volume is 2.0% larger. In the measured cell, the relaxed fractional coordinates put every atom within 0.12 Å of its measured place."], "notes_on_the_results": {"notes": ["Relaxed CsB₃O₅: space group P2_12_12_1, 36 atoms in the primitive cell, 13.75 Å³ per atom, 3.29 g/cm³", "Neighbours: Cs has 9 O at 3.02 to 3.62 Å [2 more O at 3.89 to 3.99 Å]. B1 and B3 have 3 O at 1.35 to 1.40 Å. B2 has 4 O (3 at 1.47 and 1 at 1.48 Å). O1 has 2 B at 1.35 and 1.47 Å (123° apart) and 1 Cs at 3.02 Å. O2 and O3 have 2 B at 1.35 to 1.48 Å (119 to 126° apart) and 2 Cs at 3.27 to 3.62 Å. O4 has 2 B at 1.37 and 1.47 Å (119° apart) and 2 Cs at 3.11 and 3.17 Å. O5 has 2 B at 1.35 and 1.47 Å (122° apart) and 1 Cs at 3.39 Å. The shortest Cs–B distance is 3.53 Å and Cs–Cs 4.00 Å.", "Formation energy: −2.470 eV per atom, from bcc Cs (space group Im-3m), α-rhombohedral B (space group R-3m) and O₂ molecules.", "Magnetism: no moments survive from a start with parallel spins.", "Band gap (MS2): 5.91 eV, indirect, from a point near k = (0, 0.33, 0) to Γ. At their nearest, the two edges' k-points lie 0.25 Å⁻¹ apart. The least direct gap is 5.95 eV, at Γ. Here k is in the reciprocal axes of the conventional cell."]}, "run_times": {"this_calculation": ["The learned potential PET-MAD, first guess at the structure, which DFT may not use (36 atoms): 16 s on 4 vCPUs (Intel Xeon).", "VASP, MS2 single point (36 atoms, 12 k-points, spin-polarised, light settings): 12 min on 4 vCPUs (AMD EPYC).", "VASP, MS2 single point (36 atoms, 54 k-points): 3.2 min on 16 vCPUs (Intel Xeon).", "The learned potential PET-OMat, finite-difference Hessian to precondition DFT's relaxation (36 atoms): 14 s on 4 vCPUs (Intel Xeon).", "VASP, MS2 relaxation (36 atoms, 12 k-points, 9 steps): 13 min on 16 vCPUs (Intel Xeon).", "VASP, MS2 single point with band energies (36 atoms, 24 k-points, bands at 69 k-points): 12 min on 16 vCPUs (Intel Xeon).", "Together these used 8.4 vCPU-hours."]}}